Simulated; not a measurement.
{"formula": "RhZn3", "space_group": "Pm-3m", "property": "optical response and colour of a metal", "method": {"name": "r²SCAN", "program": "dft", "known_error": "In our tests on 21 metals, its reflectance near 633 nm missed the measured one by 4 percentage points in the median, but by 19 to 28 in copper, TiN and AuAl₂, and in an earlier test by 38 in VN."}, "notes": ["The spectrum is that of independent particles, without local fields or spin–orbit coupling. The free electrons' damping isn't calculated, but taken as 0.1 eV. The transitions between bands are smeared by 0.1 eV, and their lifetimes, which would smooth peaks and dips, are left out.", "A reflectance is a flat surface's at normal incidence, and the colour is that of its mirror reflection in daylight. They and ε are means over polarisations. The film is free-standing and has that mean ε, and the sunlight is AM1.5G. The sphere is far smaller than the wavelength, and a value for a range is a mean over photon energy. The dip is the lowest clear local minimum from 390 to 750 nm, and its place is only rough.", "The lowest plasmon is taken as the first energy at which ε₁ rises through zero with an ε₂ under 2, or under 5 if that zero is sharp. The strongest peak of energy loss can lie far higher. Over 8 eV ε₁ often grazes zero, so the plasmon can be many eV wide, and another zero could have counted. Its energy hasn't been tested against measurement."], "caution": "The crystal's structure or ground state is in some doubt; see the notes after the results.", "values": {"unscreened_plasma_energy_of_free_electrons_eV": 6.67, "lowest_plasmon_eV": 14.81, "interband_onset_eV": null, "reflectance_percent": {"450 nm": 32, "550 nm": 40, "633 nm": 62, "650 nm": 65}, "permittivity_at_633_nm": {"ε1": -6.2, "ε2": 6.4}, "dip_in_reflectance": {"wavelength_nm": 490, "reflectance_percent": 29}, "interband_ε2": {"0.5 eV": 39, "0.75 eV": 25, "1 eV": 25, "1.25 eV": 12, "1.5 eV": 8.3, "2 eV": 5.7, "3 eV": 8.3, "5 eV": 7.6}, "plasmonic_quality_−ε1/ε2_at_633_nm": 0.96, "colour_CIELAB": {"L*": 71, "a*": 16, "b*": 15, "C*": 22}, "sunlight_absorbed_by_an_opaque_piece_percent": 35, "daylight_through_a_10_nm_film_percent": 55, "absorption_of_a_small_sphere_in_water_um2_per_um3": {"400 to 700 nm": 26, "700 to 1350 nm": 4.5}, "mean_interband_ε2_from_800_to_2500_nm": 20}, "structure": {"cell": {"a": 3.774}, "sites": [["Rh", "1a", 0, 0, 0], ["Zn", "3c", 0, 0.5, 0.5]], "relaxed_in": "r²SCAN", "starting_structure": "a calculated one from the Alexandria database"}, "ground_state": {"method": "r²SCAN", "program": "dft", "energy_above_hull_meV_per_atom": 25, "magnetic_order": "none"}, "notes_on_the_results": {"notes": ["The mean ε₁ first rises through zero at 2.36 eV, but with an ε₂ of 5.7 that is too damped to count as a plasmon. The lowest zero that is sharp, or has little loss, is the plasmon at 14.81 eV.", "Up to 8 eV, the mean ε₂ of the transitions between bands has local peaks of 21 at 3.9 eV, 9.6 at 5.6 eV and 5.9 at 7.6 eV. It is already over 1 at 0.3 eV, the lowest energy that is looked at, so no onset is given. A clear window, in which it stays under 1 just above the plasmon, is looked for only where the plasmon lies under 5 eV.", "Between 0.5 and 5 eV, a small sphere of it in water absorbs with its most prominent peak at 2.18 eV, where its cross-section for each volume is 39 μm² per μm³ and ε is −2.6 + 5.8i. By 5 eV that cross-section has risen further, to 59. The sphere's plasmon needs ε₁ near −3.5 and a small ε₂.", "The remaining notes are on the crystal's structure and ground state.", "The crystal lies 25 meV per atom above another structure of this formula, one from Alexandria in space group I4/mmm."]}, "run_times": {"this_property": ["r²SCAN single point with independent-particle optics (4 atoms, 1,024 k-points, 51 bands, k·p interpolation between the k-points): 31 s on 4 vCPUs (Intel Xeon)."]}}